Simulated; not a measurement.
{"formula": "TlZnRhF6", "space_group": "Imma", "property": "spin–orbit splittings at the band edges", "method": {"name": "r²SCAN with spin–orbit coupling", "program": "dft", "known_error": "In our tests on 11 semiconductors with no atom heavier than tellurium, r²SCAN's split-off energies were typically 5% under the measured ones (in Carrier and Wei, arXiv:cond-mat/0403409), while its gaps are usually too narrow, and its spin splittings have had only one test against measurement (Sakano et al., arXiv:1205.3005)."}, "notes": ["The bands, and so the gap, were made self-consistent with spin–orbit coupling, with no atom moved.", "The crystal has an inversion, which with time reversal keeps every level twofold, so no band's spins are split.", "Coordinates of k are in the reciprocal axes of the conventional cell.", "The remaining notes are on the crystal's structure and ground state.", "In our tests on compounds of Rh, Ir, Pd, Pt or Au with oxygen or a halogen, the gap in r²SCAN was typically 30 to 50% narrower than HSE06's, which may itself be too wide."], "values": {"r²SCAN_gap_without_the_coupling_eV": 1.8, "r²SCAN_gap_with_the_coupling_eV": 1.76, "valence_top_at": "near k = (0.44, 0, 0)", "conduction_bottom_at": "Γ", "valence_spin_splitting_meV": 0, "valence_spin_splitting_coefficient_α_eV_Å": 0, "conduction_spin_splitting_meV": 0, "conduction_spin_splitting_coefficient_α_eV_Å": 0}, "structure": {"cell": {"a": 7.261, "b": 7.26, "c": 10.567}, "sites": [["Tl", "4e", 0, 0.25, 0.5745], ["Zn", "4c", 0.25, 0.25, 0.25], ["Rh", "4a", 0, 0, 0], ["F", "4e", 0, 0.25, 0.3185], ["F", "4e", 0, 0.25, 0.9236], ["F", "16j", 0.2038, 0.0501, 0.1189]], "relaxed_in": "r²SCAN", "starting_structure": "a calculated one from the Alexandria database"}, "ground_state": {"method": "r²SCAN", "program": "dft", "energy_above_hull_meV_per_atom": 6, "magnetic_order": "none"}, "notes_on_the_results": {"notes": ["Without the coupling, neither edge is a threefold level that lies clear of the other bands, so no split-off energy is given."]}, "run_times": {"this_property": ["r²SCAN+SOC single point with band energies (18 atoms, 48 k-points, with a search for the band edges over many further k-points): 16 s on 16 vCPUs (AMD EPYC)."]}}